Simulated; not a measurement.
{"formula": "NbNiAu", "space_group": "P-6m2", "property": "relaxed structure and formation energy", "method": {"name": "r²SCAN", "program": "our DFT code", "known_error": "On alloys and other crystals with few anions or none in our tests, it missed measured formation enthalpies by 0.05 eV per atom and volumes by 1.5% on average. Its competing phases and elements may have used any of our builds. Put on one zero, their energies agreed within 0.13 meV per atom in nine of ten, but about one magnetic run in fifty ended in another state."}, "notes": ["A learned potential took the relaxation's first steps, and DFT finished it. No distortion of lower symmetry was looked for, except any that an order of spins or orbitals brings, so the crystal may be unstable against one.", "The values with spin–orbit coupling rest on a further run, with no atom moved. All the others leave it out. In our tests on six compounds, our DFT code and VASP differed by 0.01 eV per atom on average in the coupling's effect on the formation energy.", "The hull is built from a list of measured and predicted phases of these elements, in the same method. Most of those were relaxed by a learned potential and then loosely by DFT, which in a few left the potential's cell as it was.", "In our tests the cohesive energies of 22 transition metals missed by 0.4 eV per atom on average, and a compound carries its elements' errors in proportion.", "The states at the Fermi level are averaged over about 0.1 eV.", "The formation energy is relative to bcc Nb, ferromagnetic fcc Ni and fcc Au.", "Our list of phases has no other structure of this formula, so none was compared."], "values": {"formation_energy_eV_per_atom": -0.123, "energy_above_hull_meV_per_atom": 99, "cohesive_energy_eV_per_atom": 4.96, "band_gap_eV": 0.0, "states_at_fermi_level_per_eV_per_atom": 0.74, "unenhanced_sommerfeld_coefficient_mJ_per_K2_per_mol_of_atoms": 1.75, "density_g_per_cm3": 12.83, "volume_Å3_per_atom": 15.04, "magnetic_order": "none", "kind_of_order_is_decided_in_this_method": false, "list_of_orders": [{"order": "parallel spins", "energy_meV_per_magnetic_atom": -1.1}, {"order": "no moments", "energy_meV_per_magnetic_atom": 0}], "formation_energy_with_spin_orbit_eV_per_atom": -0.157, "band_gap_with_spin_orbit_eV": 0.0, "states_at_fermi_level_with_spin_orbit_per_eV_per_atom": 0.74, "dimensions_of_bonding": 3, "is_polar": false, "nearest_neighbours_Å": {"Ni–Au": 2.53, "Nb–Nb": 2.71}, "neighbours": {"Nb": "2 Nb at 2.71 Å, 6 Ni at 2.87 Å and 6 Au at 2.87 Å", "Ni": "3 Au at 2.53 Å, 2 Ni at 2.71 Å and 6 Nb at 2.87 Å", "Au": "3 Ni at 2.53 Å, 2 Au at 2.71 Å and 6 Nb at 2.87 Å"}, "lowest_mixture_of_other_formulas": [{"formula": "NbNi3", "space_group": "Pmmn", "share_of_atoms": 0.444, "formation_energy_eV_per_atom": -0.281, "structure_is_from": "the Materials Project"}, {"formula": "NbAu2", "space_group": "P6/mmm", "share_of_atoms": 0.417, "formation_energy_eV_per_atom": -0.168, "structure_is_from": "the Materials Project"}, {"formula": "Nb3Au2", "space_group": "I4/mmm", "share_of_atoms": 0.139, "formation_energy_eV_per_atom": -0.193, "structure_is_from": "the Materials Project"}], "energy_above_that_mixture_meV_per_atom": 99}, "structure": {"cell": {"a": 4.386, "c": 2.708}, "sites": [["Nb", "1a", 0, 0, 0], ["Ni", "1d", "1/3", "2/3", 0.5], ["Au", "1f", "2/3", "1/3", 0.5]], "relaxed_in": "r²SCAN", "before_relaxation": {"source": "a calculated one from the Alexandria database", "space_group": "P-6m2", "cell": {"a": 4.424, "c": 2.745}, "sites": [["Nb", "1a", 0, 0, 0], ["Ni", "1d", "1/3", "2/3", 0.5], ["Au", "1f", "2/3", "1/3", 0.5]]}}, "notes_on_the_results": {"notes": ["No state is clearly lower than this one, of those found from six collinear starts. The list's distances and energies, per Ni, are from rougher runs with fewer k-points, on the structure relaxed from parallel spins. With the two compared states relaxed and with the full k-points, this state lies 0.1 meV per Ni above parallel spins. That is so slight that the simpler state is shown by convention."]}, "run_times": {"relaxation_and_ground_state": ["The learned potential PET-OMat, first guess at the structure, which DFT may not use (3 atoms): 6 s on 4 vCPUs (AMD EPYC).", "Our DFT code, r²SCAN single point, 10 runs: from 6 s (3 atoms, 832 k-points, light settings) to 36 s (6 atoms, 512 k-points, spin-polarised, light settings) on 4 vCPUs (Intel Xeon), summing to 2.4 min.", "Our DFT code, r²SCAN relaxation, 2 runs (3 atoms, 6 steps): 12 s (1,134 k-points) and 46 s (5,400 k-points) on 4 vCPUs (Intel Xeon).", "Our DFT code, r²SCAN relaxation, 2 runs (3 atoms, 5,400 k-points, spin-polarised, 6 steps): 26 to 57 s each on 16 vCPUs (Intel Xeon).", "Our DFT code, r²SCAN single point with band energies (3 atoms, 1,215 k-points, bands at 363 k-points): 14 s on 4 vCPUs (Intel Xeon).", "Our DFT code, r²SCAN single point with density of states (3 atoms, 3,549 k-points): 24 s on 4 vCPUs (Intel Xeon).", "Our DFT code, r²SCAN+SOC single point with density of states (3 atoms, 3,549 k-points): 15 s on 16 vCPUs (Intel Xeon).", "Together these used 43 vCPU-minutes."]}}